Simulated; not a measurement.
{"formula": "MgZn2BeO4", "space_group": "I-42m", "property": "piezoelectric response", "method": {"name": "r²SCAN, from the Berry phases and stresses of strained cells, the Born charges and the vibrations at Γ, at 0 K", "program": "dft", "known_error": "In our tests of r²SCAN on three crystals like wurtzite, d₃₃ was 2 to 20% from the measured one, and a soft crystal's coefficients, or those whose electrons' and atoms' parts largely cancel, can be much further off."}, "notes": ["The coefficients are the independent ones of one domain, in Voigt's notation, with x along a and y in the plane of a and b. e is for a held strain, and d for a free crystal.", "The remaining notes are on the crystal's structure and ground state.", "The gap in r²SCAN is typically 20 to 30% too narrow, by our tests."], "values": {"largest_longitudinal_e_C_per_m2": 0.84, "largest_longitudinal_d_pC_per_N": 4.6, "largest_shear_d_pC_per_N": 10.5, "size_of_hydrostatic_d_pC_per_N": 0.0, "largest_longitudinal_g_mV_m_per_N": 61.9, "largest_thickness_coupling_k2_percent": 3.5, "largest_shear_thickness_coupling_k2_percent": 8.6, "largest_clamped_film_e31f_C_per_m2": 0.88, "largest_harvesting_figure_GPa": 11.0, "e_C_per_m2": {"e14": -0.65, "e36": -0.88}, "d_pC_per_N": {"d14": -6.7, "d36": -10.5}, "elastic_constants_GPa": {"C11": 212, "C12": 131, "C13": 138, "C33": 191, "C44": 96.3, "C66": 83.5}}, "structure": {"cell": {"a": 4.387, "c": 8.591}, "sites": [["Mg", "2a", 0, 0, 0], ["Zn", "4d", 0, 0.5, 0.25], ["Be", "2b", 0, 0, 0.5], ["O", "8i", 0.2212, 0.2212, 0.3888]], "relaxed_in": "r²SCAN", "starting_structure": "a calculated one from the Alexandria database"}, "ground_state": {"method": "r²SCAN", "program": "dft", "energy_above_hull_meV_per_atom": 76, "magnetic_order": "none"}, "notes_on_the_results": {"notes": ["The longitudinal e is largest in size along (x, y, z) = (0.58, 0.58, 0.58), at −0.84 C/m². Of that, +0.64 comes from the electrons with the atoms held, and −1.48 from the atoms' shifts.", "A plate's most nearly longitudinal thickness vibration has a coupling k² of up to 3.5%, with the plate's normal along (x, y, z) = (0.58, 0.58, 0.58). Along it, the static permittivity with the cell held is 7.7, and the stiffness against stretching is 282 GPa. A shear thickness vibration's k² is up to 8.6%, with the normal along (x, y, z) = (0.72, 0.00, 0.69). Its motion is along (x, y, z) = (0.00, 1.00, 0.00), with an e of 0.76 C/m² in size and a stiffness at zero field of 89.6 GPa. The static permittivity along that normal is 7.8.", "In a film that its substrate holds in the plane, the transverse coefficient e₃₁,f, which is the charge on its faces for a stretch in the plane, is up to 0.88 C/m² in size, with the film's normal along c. With that normal, e₃₁,f is −0.88 C/m² for a stretch along (x, y, z) = (0.71, 0.71, 0.00), against +0.88 for one across that. Of the −0.88, +0.51 comes from the electrons with the atoms held, and −1.39 from the atoms' shifts, to which the vibration at 385 cm⁻¹ (63% O and 27% Zn, by kinetic energy) gives −1.19. The harvesting figure e₃₁,f²/ε is up to 11.0 GPa, with the normal along c, where the film's relative permittivity is 7.9.", "In size, the largest longitudinal d is 4.6 pC/N, along (x, y, z) = (0.58, 0.58, 0.58). The largest voltage coefficient g of a plate with electrodes on its faces, which is d over the free crystal's permittivity, both along its normal, is 61.9 mV m/N, along (x, y, z) = (0.58, 0.58, 0.56). The largest shear coefficient of any cut is 10.5 pC/N in size, with the field along c, and the shear in the plane normal to the field. The crystal isn't polar, so an equal pressure on all sides gives no polarisation."]}, "run_times": {"this_property": ["r²SCAN DFPT Γ-point phonons, permittivity and Born charges with their ground state (8 atoms, 200 k-points, further k-points of its own for the field's response): 15 s on 16 vCPUs (AMD EPYC).", "r²SCAN single point with Berry-phase polarisation, 5 runs (8 atoms, 6×6×6 k-mesh): 12 to 21 s each on 4 vCPUs (AMD EPYC), summing to 85 s.", "Together these used 9.7 vCPU-minutes."]}}